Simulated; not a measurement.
{"formula": "PtCu4Au2", "space_group": "I4/mmm", "property": "Mössbauer parameters", "of": {"nucleus": "197Au"}, "method": {"name": "r²SCAN", "program": "dft", "known_error": "Those of linear gold(I) were 11 to 38% too small, and those of square-planar gold(III) up to 1.9 mm/s off, most of all where the measured one is near zero."}, "notes": ["Spin–orbit coupling is left out, which can move the gradients at and beside Pt and Au. In our tests it moved some heavy elements' by next to nothing, and Bi's in Bi₂Se₃ by over half.", "The line was fitted to shifts from −1.47 to +2.45 mm/s, so one outside that range may be further off."], "structure": {"cell": {"a": 5.465, "c": 7.118}, "sites": [["Pt", "2a", 0, 0, 0], ["Cu", "8f", 0.25, 0.25, 0.25], ["Au", "4c", 0, 0.5, 0]], "relaxed_in": "r²SCAN", "starting_structure": "a calculated one from the Alexandria database"}, "values": {"sites": {"Au": {"isomer_shift_mm_per_s": null, "quadrupole_splitting_mm_per_s": -2.68, "Vzz_1e21_V_per_m2": -23.5, "asymmetry": 0.69, "Vzz_axis": "at right angles to c (towards a neighbouring Pt)"}}}, "ground_state": {"method": "r²SCAN", "program": "dft", "energy_above_hull_meV_per_atom": 91, "magnetic_order": "none"}, "notes_on_the_results": {"notes": ["The parameters are for atoms at rest. Velocities are for the γ ray of 77.3 keV. The splitting has the sign of eQVzz, for the ground level's tabulated quadrupole moment Q of +547 mb (Stone, IAEA, INDC(NDS)-0833, 2021).", "At Au the isomer shift comes out as +2.61 mm/s.", "By Löwdin's projections in the DFT code, Au's d orbitals hold 9.74 electrons, and dxy + dx²−y² − (dxz + dyz)/2 − dz² is +0.05, with z along the axis of Vzz. These counts move charge from anions to cations, so they compare only between sites with like neighbours, and to about 0.03 electron. A positive imbalance makes Vzz more positive, but uneven p orbitals, which aren't counted, often outweigh it.", "The isomer shift is against a source in Pt, from the density at the nucleus by a straight line that is fitted to the measured shifts of 12 sites. It misses those by nearly a fifth of their range, so the shift isn't given as a value."]}, "run_times": {"this_property": ["r²SCAN single point with electric field gradients (7 atoms, 16×16×16 k-mesh): 31 s on 4 vCPUs (Intel Xeon).", "r²SCAN single point with electric field gradients on a coarser k-mesh as a check (7 atoms, 12×12×12 k-mesh): 18 s on 4 vCPUs (Intel Xeon).", "r²SCAN single point (7 atoms, 10×10×10 k-mesh): 36 s on 4 vCPUs (Intel Xeon).", "Together these used 5.7 vCPU-minutes."]}}